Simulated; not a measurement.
{"formula": "MgMnO(PO4)", "space_group": "Cc", "property": "dielectric response", "method": {"name": "r²SCAN+U (U = 1.7 eV on Mn) finite displacements for the vibrations and the Born charges, by forces and Berry phases, and HSE06 perturbation theory for the electronic permittivity, at 0 K, in its magnetic order", "program": "dft", "known_error": "In our tests of this method on magnetic insulators in which HSE06 gave a value, most of them with a U, the electronic permittivity was typically 5% from the measured one (12 crystals, whose mean errors reached 10%), and the static one typically 7% (15, many measured at room temperature, whose mean errors reached 21%)."}, "notes": ["Perturbation theory here doesn't take r²SCAN with spin, so the electronic permittivity is HSE06's, on the same structure.", "The indices and the reflectance, at normal incidence, hold well below the gap and above the vibrations, and the polarisability is by Clausius and Mossotti's relation. A single permittivity is a mean over directions, and the single index and the reflectance follow from the mean electronic permittivity. The principal indices are listed lowest first, and the birefringence is their spread.", "Tensors have x along a and y in the plane of a and b, and a Born tensor is that of the atom at its site's listed position, with a row for each direction of the field. An element's sites are numbered in the structure's order.", "The listed frequencies are harmonic, at Γ and transverse, with each degenerate set given once. Stability away from Γ wasn't calculated.", "The static permittivity is for a cell that keeps its shape, so it leaves out any part from a piezoelectric strain.", "The remaining notes are on the crystal's structure and ground state.", "In our tests on oxides, the gap in r²SCAN with a U missed measured ones by 0.5 eV on average, and was about as often too wide as too narrow.", "r²SCAN+U can choose the wrong magnetic order, or give one to a crystal that really has none."], "caution": "Some of these results are doubtful; see the notes after them.", "values": {"static_permittivity": 9.3, "electronic_permittivity": 3.43, "ionic_permittivity": 5.87, "refractive_index": 1.85, "principal_refractive_indices": [1.746, 1.774, 2.02], "birefringence": 0.274, "reflectance_below_the_gap": 0.089, "electronic_polarisability_Å3_per_formula_unit": 9.31, "static_permittivity_tensor": [[9.21, 0, 0.72], [0, 7.94, 0], [0.72, 0, 10.7]], "electronic_permittivity_tensor": [[3.26, 0, -0.3], [0, 3.05, 0], [-0.3, 0, 3.97]], "born_charges_e": [{"site": "Mg", "mean": 2.19, "tensor": [[2.13, -0.08, -0.02], [-0.04, 2.43, 0], [-0.01, -0.1, 2.02]]}, {"site": "Mn", "mean": 3.57, "tensor": [[3.41, 0.36, -0.57], [-0.18, 2.69, -0.22], [-0.32, -1.25, 4.62]]}, {"site": "P", "mean": 3.7, "tensor": [[3.58, -0.13, 0.37], [0.09, 3.88, 0.29], [-0.32, -0.16, 3.63]]}, {"site": "O1", "mean": -1.79, "tensor": [[-1.52, 0.31, 0.49], [0.32, -1.99, -0.61], [0.54, -0.48, -1.85]]}, {"site": "O2", "mean": -2.19, "tensor": [[-1.55, 0.02, 1.1], [-0.07, -1.38, -0.02], [1.1, -0.17, -3.65]]}, {"site": "O3", "mean": -1.82, "tensor": [[-1.73, -0.45, 0.22], [-0.46, -2.09, 0.55], [0.33, 0.62, -1.63]]}, {"site": "O4", "mean": -1.82, "tensor": [[-2.11, 0.57, -0.73], [0.4, -1.88, 0.26], [-0.67, 0.44, -1.47]]}, {"site": "O5", "mean": -1.85, "tensor": [[-2.21, 0.53, -0.86], [0.45, -1.66, 0.37], [-0.65, 0.38, -1.67]]}], "infrared_active_frequencies_cm-1": [97, 112, 117, 158, 180, 182, 196, 218, 226, 248, 252, 257, 265, 268, 287, 295, 305, 318, 327, 329, 351, 366, 401, 408, 457, 468, 513, 536, 554, 562, 566, 585, 615, 634, 637, 653, 708, 956, 974, 983, 985, 1012, 1037, 1058, 1095], "permittivity_that_each_adds": [0.19, 0.11, 0.02, 0.02, 0.02, 0.5, 0.35, 0.05, 0.0, 0.08, 0.1, 0.4, 0.07, 0.73, 0.12, 0.04, 0.71, 0.1, 0.17, 0.06, 0.26, 0.01, 0.02, 0.0, 0.0, 0.16, 0.01, 0.08, 0.06, 0.03, 0.0, 0.01, 0.15, 0.03, 0.6, 0.09, 0.01, 0.0, 0.08, 0.0, 0.15, 0.02, 0.16, 0.12, 0.01], "other_optical_frequencies_cm-1": [], "highest_polar_longitudinal_frequency_cm-1": 1150}, "structure": {"cell": {"a": 6.769, "b": 8.294, "c": 6.79, "beta": 113.69}, "sites": [["Mg", "4a", 0, 0.1823, 0], ["Mn", "4a", 0.0647, 0.4911, 0.7987], ["P", "4a", 0.0826, 0.1451, 0.5565], ["O", "4a", 0.0214, 0.2373, 0.7187], ["O", "4a", 0.0715, 0.4114, 0.0563], ["O", "4a", 0.1754, 0.2641, 0.4417], ["O", "4a", 0.2388, 0.0045, 0.668], ["O", "4a", 0.3898, 0.4501, 0.8932]], "relaxed_in": "r²SCAN+U (U = 1.7 eV on Mn)", "starting_structure": "a calculated one from the Materials Project"}, "ground_state": {"method": "r²SCAN+U", "program": "dft", "energy_above_hull_meV_per_atom": 46, "magnetic_order": "antiferromagnetic"}, "notes_on_the_results": {"notes": ["Of the 5.87 that the ions add to the mean permittivity, 0.73 comes from the vibration at 268 cm⁻¹ (kinetic energy 49% O and 38% Mn), 0.71 from that at 305 cm⁻¹ (47% O and 42% Mg) and 0.60 from that at 637 cm⁻¹ (82% O and 12% Mn). The lowest vibration that adds 0.1 or more is at 97 cm⁻¹ (79% O and 12% Mg), and adds 0.19. The polar vibrations' mean frequency, weighted by what each adds and taken over inverse squares, is 248 cm⁻¹.", "The lowest optical vibration's kinetic energy is 79% O and 12% Mg, and the highest one's 61% O and 39% P.", "Where the gap without exact exchange is narrow or closed, as it is here, HSE06's electronic permittivity can be far off.", "For comparison, the crystal was relaxed again and calculated wholly in PBEsol, with a U of 3.9 eV on Mn. Its volume there is 0.4% larger. Its gap on the k-mesh is then 1.08 eV. That gives a mean electronic permittivity of 4.02 and a static one of 10.3, with the lowest vibration at 90 cm⁻¹. That relaxation, and any run in PBEsol with phonons or Berry phases, count in this record's times, but not in its values."]}, "run_times": {"this_property": ["r²SCAN+U finite-difference Γ-point phonons with their ground state (32 atoms, 60 k-points, spin-polarised): 46 min on 16 vCPUs (Intel Xeon).", "r²SCAN+U single point with Berry-phase polarisation, 49 runs (32 atoms, 180 k-points, spin-polarised): 53 s to 4.9 min each on 16 vCPUs, summing to 99 min.", "HSE06 single point (32 atoms, 24 k-points, spin-polarised): 5.7 min on 16 vCPUs (AMD EPYC).", "HSE06 DFPT permittivity and Born charges with their ground state (32 atoms, 24 k-points, further k-points of its own for the field's response, spin-polarised): 10 min on 32 vCPUs (Intel Xeon).", "PBEsol+U single point, 2 runs (32 atoms, 36 k-points, spin-polarised): 59 s each on 4 vCPUs (Intel Xeon).", "PBEsol+U single point (32 atoms, 120 k-points, spin-polarised): 20 s on 16 vCPUs (AMD EPYC).", "PBEsol+U search for the lowest filling of the orbitals (32 atoms, 8 k-points, spin-polarised, light settings): 24 s on 4 vCPUs (Intel Xeon).", "PBEsol+U relaxation (32 atoms, 36 k-points, spin-polarised, 7 steps): 20 s on 16 vCPUs (AMD EPYC).", "PBEsol+U single point with band energies, 2 runs (32 atoms, 120 k-points, spin-polarised): 51 s (bands at 25 k-points) and 1.9 min (bands at 70 k-points) on 16 vCPUs (Intel Xeon).", "PBEsol+U DFPT Γ-point phonons, permittivity and Born charges with their ground state (32 atoms, 60 k-points, further k-points of its own for the field's response, spin-polarised): 3.5 min on 16 vCPUs (AMD EPYC).", "Together these used 48 vCPU-hours."]}}